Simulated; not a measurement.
{"material": "amorphous Al₅₁Mg₄₉ oxide", "nominal_atomic_percent": {"Al": 22.62, "Mg": 21.73, "O": 55.65}, "how_its_cells_were_made": "The learned potential PET-MAD-S 1.6 cooled 6 melts of about 97 atoms (starting temperature 2900 to 3900 K) at 65 to 86 K/ps, with its pressure corrected to DFT's, to 45% of their starting temperature, and then to 300 K in a few ps. VASP, in r²SCAN+rVV10 without spin, then relaxed each glass's atoms and volume at 0 K. Springs kept the hot anions from pairing. So fast a quench leaves more disorder than a real glass has, and the composition may really crystallise or unmix.", "cell": "Number 4 of 6. One cell's values scatter about the glass's.", "atoms_in_the_cell": {"Al": 22, "Mg": 21, "O": 54}, "structure": {"method": "A learned potential's quench, last relaxed in r²SCAN+rVV10 by our DFT code.", "cubic_cell_side_angstrom": 10.314, "positions_angstrom": {"Al": [[6.53, 3.61, 4.97], [6.83, 5.51, 7.18], [3.11, 0.0, 6.63], [1.45, 6.85, 2.31], [9.95, 3.63, 9.63], [8.21, 2.52, 7.19], [7.7, 9.61, 0.21], [2.37, 7.0, 7.02], [2.35, 4.42, 8.52], [8.57, 9.1, 5.46], [0.09, 9.28, 1.03], [8.51, 0.62, 2.99], [1.63, 9.03, 8.67], [2.87, 9.78, 1.13], [5.93, 3.09, 2.03], [4.98, 0.42, 9.38], [7.33, 2.06, 9.81], [3.29, 6.9, 10.16], [4.53, 5.79, 4.81], [6.17, 7.74, 9.23], [7.32, 10.04, 7.56], [1.64, 4.38, 4.12]], "Mg": [[5.05, 8.35, 6.68], [5.03, 3.97, 9.61], [2.51, 1.82, 9.17], [9.6, 2.25, 4.89], [5.92, 0.57, 5.23], [10.18, 4.9, 6.67], [3.55, 2.39, 4.09], [8.48, 3.94, 2.16], [0.73, 2.07, 1.71], [7.24, 6.61, 4.0], [9.28, 7.57, 8.09], [1.39, 2.19, 6.57], [5.68, 6.24, 1.74], [10.03, 0.66, 8.52], [1.27, 10.04, 3.92], [3.8, 8.33, 4.04], [8.94, 6.48, 0.9], [3.21, 4.1, 1.57], [0.35, 6.99, 4.66], [4.93, 2.55, 7.27], [5.37, 0.29, 2.26]], "O": [[8.4, 3.09, 8.86], [0.14, 9.46, 9.65], [2.52, 8.49, 10.23], [7.6, 6.11, 2.17], [6.06, 10.07, 0.53], [9.54, 4.63, 0.66], [2.98, 6.08, 8.57], [1.27, 0.02, 1.87], [3.44, 4.53, 4.27], [5.65, 2.09, 9.42], [5.9, 9.36, 8.47], [0.7, 5.61, 3.29], [5.19, 6.86, 3.55], [4.61, 2.08, 2.47], [2.73, 6.13, 1.34], [4.18, 0.83, 7.77], [6.94, 1.34, 6.99], [9.42, 2.16, 2.9], [6.07, 6.97, 7.71], [9.49, 10.29, 4.41], [5.22, 2.49, 5.3], [2.89, 3.15, 7.45], [5.17, 4.44, 1.19], [8.82, 7.53, 4.77], [7.36, 2.53, 1.14], [8.56, 5.84, 7.36], [1.33, 6.0, 5.96], [3.49, 0.62, 0.03], [5.04, 7.07, 0.04], [8.12, 3.44, 5.71], [0.49, 2.12, 10.03], [1.63, 0.42, 7.88], [3.06, 8.68, 7.49], [0.67, 3.54, 5.3], [0.61, 4.38, 8.39], [0.87, 7.63, 7.89], [6.87, 0.51, 3.5], [3.05, 3.68, 9.96], [3.88, 9.41, 2.45], [4.31, 9.71, 5.39], [6.2, 5.33, 5.43], [8.95, 9.33, 7.22], [6.86, 9.26, 5.93], [6.87, 3.79, 3.32], [7.86, 7.91, 9.89], [3.8, 6.97, 5.82], [0.14, 7.6, 1.41], [1.73, 8.08, 3.67], [2.22, 0.94, 5.23], [8.05, 0.49, 9.25], [9.77, 1.8, 6.91], [5.94, 4.18, 7.87], [8.81, 9.9, 1.55], [1.96, 3.12, 2.8]]}}, "density": {"method": "The volume that VASP's r²SCAN+rVV10 gave after the learned potential's quench.", "known_error": "It was 4% from the measured density (root mean square) in 45 oxide glasses and dense films.", "g_per_cm3": 2.98}, "thermal_conductivity": {"method": "Calculated by the harmonic theory of Allen and Feldman, in r²SCAN+rVV10 without spin, by our plane-wave PAW DFT code. That relaxed the cell's atoms again at its volume, to 0.003 eV/Å, and found its force constants by perturbation theory, at 500 eV and Γ. They were interpolated to 4×4×4 wavevectors, with the long-ranged forces of the Born charges. A mode's diffusivity sums its couplings to the others by the heat flux, and we gave that sum's delta function a Gaussian's standard deviation of 1.4 meV, which is four spacings of the lower half of the modes. The modes have Bose–Einstein statistics, and the structure is frozen at every temperature. Anharmonicity, the long free paths of sound waves, any electrons' heat and a film's interfaces are left out.", "known_error": "It usually reads low, and it failed its check on films. For about 55 bulk oxide glasses at room temperature, it gave a median 0.8 of the measured value, and 0.65 to 1.1 for eight in ten. About a quarter of those were measured as diffusivities, which we multiplied by our own heat capacities. For 19 oxide and nitride films the median was 0.8 too, but that range was 0.5 to 1.6, and it predicted the changes between one laboratory's films no better than assuming none. In–Zn and In–Ga–Zn oxides read 0.45 to 0.75, and no oxide of Hf or Zr could be checked. Other temperatures are nearly unchecked, and the cold values can be much lower still, as Si₃N₄'s was at 100 K.", "at_300_k_w_per_m_k": 1.47, "along_x_y_and_z_at_300_k_w_per_m_k": [1.46, 1.35, 1.6], "by_temperature_w_per_m_k": {"100 K": 0.601, "150 K": 0.936, "200 K": 1.18, "250 K": 1.35, "300 K": 1.47, "400 K": 1.62, "500 K": 1.7, "600 K": 1.75}}, "dielectric_response": {"method": "Perturbation theory in r²SCAN+rVV10 by our DFT code, on a shifted 2×2×2 mesh, with the ions' part from the harmonic modes at Γ. One soft mode can dominate that part in a cell.", "known_error": "These weren't themselves checked against measurements. In 356 oxide cells both constants were a median 2% above those of a method in VASP, whose static constant erred by about 25% against measured oxides. That one was 1.6 to 1.8 times too high for five of nine films with much La or Zr, and only 0.4 to 0.6 of the four highest measured constants, those of Nb₂O₅, SrTa₂O₆, LaLuO₃ and a bismuth borate.", "electronic_dielectric_constant": 2.8, "static_dielectric_constant": 8.71, "mean_born_charges_e": {"Al": 2.58, "Mg": 1.98, "O": -1.82}}, "run_times": ["r²SCAN+rVV10 relaxation, perturbation theory with a field and Allen–Feldman sums in our DFT code (97 atoms): 354 s on 16 vCPUs (AMD EPYC)."]}